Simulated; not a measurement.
{"formula": "ZnGaSb2", "space_group": "I-42d", "property": "orbital make-up of the electronic states", "method": {"name": "r²SCAN+rVV10, with Löwdin's projections of the states", "program": "our DFT code", "known_error": "In our tests on 61 crystals, our DFT code and VASP agreed within 0.05 eV on a centre and 1 point on a share nine times in ten, but another choice of orbitals often changes a share by 10 to 60% of itself, and typically moves a centre by 0.1 eV, or by 0.3 for an early metal's d and 0.7 for a metal's p."}, "notes": ["Our DFT code projects the states on free atoms' orbitals, made orthogonal by Löwdin's method, and our own script averages over energy, so counts and shares are approximate.", "A shell's centre is the mean energy of the middle 80% of its filled states, over all its element's atoms, and its marks are the means around their 10% and 90% points. Its count includes its share of the bonds, so a formally empty shell has one too.", "In our tests against measurement (in arXiv:1505.05245 and arXiv:2007.11150), r²SCAN put the d states of Zn and Cd 1.6 to 3.2 eV too high.", "Energies are from the Fermi level, and states are counted down to −17 eV. A shell may have gaps between its marks, so its centre is a mean and needn't be a level. Weight in a distant band can pull a mark far out, and the centre too.", "Densities of states are of both spins, and are converged to about 5%, except beside narrow peaks and in dips. Those at the Fermi level are averaged over about 0.1 eV, so beside a steep edge they take in its tail.", "The rest of the states lies in shells that aren't named, such as most elements' outer s, or in no orbital, as between the atoms. Most metals' empty p shells aren't projected on, so their neighbours' counts and shares take in part of that weight.", "These states are calculated without spin–orbit coupling, which would split Sb 5p."], "structure": {"cell": {"a": 6.076, "c": 12.024}, "sites": [["Zn", "4a", 0, 0, 0], ["Ga", "4b", 0, 0, 0.5], ["Sb", "8d", 0.2459, 0.25, 0.125]], "relaxed_in": "r²SCAN+rVV10", "starting_structure": "a calculated one from the Alexandria database"}, "values": {"filled_shells": {"Zn 3d": {"electrons_per_atom": 10.0, "centre_eV": -6.93, "lower_mark_eV": -7.0, "upper_mark_eV": -6.8}, "Ga 4s": {"electrons_per_atom": 1.2, "centre_eV": -6.61, "lower_mark_eV": -10.3, "upper_mark_eV": -3.3}, "Ga 4p": {"electrons_per_atom": 2.0, "centre_eV": null, "lower_mark_eV": null, "upper_mark_eV": -0.8}, "Sb 5s": {"electrons_per_atom": 1.6, "centre_eV": -8.93, "lower_mark_eV": -10.4, "upper_mark_eV": -4.0}, "Sb 5p": {"electrons_per_atom": 3.7, "centre_eV": -2.17, "lower_mark_eV": -5.6, "upper_mark_eV": -0.4}}, "states_at_the_fermi_level_per_eV_per_atom": 0.54, "mean_states_per_eV_per_atom_in_ranges_from_the_fermi_level": {"−1.5 to 0 eV": 0.64, "−0.3 to 0 eV": 0.53, "0 to 0.3 eV": 0.43, "0 to 1.5 eV": 0.17}, "shares_at_the_fermi_level_percent": {"Sb 5p": 81, "Ga 4p": 8, "Zn 3d": 2, "Sb 5s": 1, "Ga 4s": 1, "the rest": 7}, "states_at_the_fermi_level_per_eV_per_atom_of_its_element": {"Zn 3d": 0.036, "Ga 4s": 0.015, "Ga 4p": 0.18, "Sb 5s": 0.015, "Sb 5p": 0.87}}, "ground_state": {"method": "r²SCAN+rVV10", "program": "our DFT code", "energy_above_hull_meV_per_atom": 82, "magnetic_order": "none"}, "notes_on_the_results": {"notes": ["Part of Ga 4p lies far down, among the s bands, which pull its lower mark down to −9.5 eV, and can pull its centre too, which comes out at −3.69 eV, so neither is given as a value.", "Within 1.5 eV of the Fermi level the density of states, per eV and atom and averaged over about 0.1 eV, is highest (0.81) at −0.85 eV. It stays above half of that from −2.88 to +0.18 eV, which reaches beyond those 1.5 eV. Within 1.5 eV of the Fermi level it is lowest (0.000) at the upper end of that range."]}, "run_times": {"this_property": ["Our DFT code, r²SCAN+rVV10 single point with density of states (8 atoms, 7×7×7 k-mesh, 12×12×12 k-mesh for the density of states): 27 s on 16 vCPUs (AMD EPYC)."]}}